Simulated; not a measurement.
{"formula": "BaSr(CN2)I2", "space_group": "Cm", "property": "spin–orbit splittings at the band edges", "method": {"name": "r²SCAN with spin–orbit coupling", "program": "dft", "known_error": "In our tests on 11 semiconductors with no atom heavier than tellurium, r²SCAN's split-off energies were typically 5% under the measured ones (in Carrier and Wei, arXiv:cond-mat/0403409), while its gaps are usually too narrow, and its spin splittings have had only one test against measurement (Sakano et al., arXiv:1205.3005)."}, "notes": ["The bands, and so the gap, were made self-consistent with spin–orbit coupling, with no atom moved.", "Coordinates of k are in the reciprocal axes of the conventional cell.", "The remaining notes are on the crystal's structure and ground state.", "The gap in r²SCAN+rVV10 is typically 20 to 30% too narrow, by our tests."], "values": {"r²SCAN_gap_without_the_coupling_eV": 4.07, "r²SCAN_gap_with_the_coupling_eV": 4.03, "valence_top_at": "zone-boundary point k = (1, 0, −0.5)", "conduction_bottom_at": "zone-boundary point k = (1, 0, 0)", "valence_spin_splitting_meV": 0, "valence_spin_splitting_coefficient_α_eV_Å": "under 0.05", "conduction_spin_splitting_meV": 0, "conduction_spin_splitting_coefficient_α_eV_Å": "under 0.05"}, "structure": {"cell": {"a": 10.506, "b": 4.608, "c": 8.066, "beta": 95.81}, "sites": [["Ba", "2a", 0, 0, 0], ["Sr", "2a", 0.3539, 0, 0.6161], ["C", "2a", 0.6725, 0, 0.7977], ["N", "2a", 0.5619, 0, 0.8364], ["N", "2a", 0.783, 0, 0.7584], ["I", "2a", 0.0455, 0, 0.474], ["I", "2a", 0.3087, 0, 0.1688]], "relaxed_in": "r²SCAN+rVV10", "starting_structure": "a calculated one from the Open Quantum Materials Database"}, "ground_state": {"method": "r²SCAN+rVV10", "program": "dft", "energy_above_hull_meV_per_atom": 48, "magnetic_order": "none"}, "notes_on_the_results": {"notes": ["Without the coupling, neither edge is a threefold level that lies clear of the other bands, so no split-off energy is given.", "Spins at the valence edge: the band's two branches lie within 1 meV of each other. Near the zone-boundary point k = (1, 0, −0.5) they have no splitting that is linear in k, or one with a coefficient under 0.05 eV Å. The fit gives about 0.027, which is too small to be resolved here.", "Spins at the conduction edge: the band's two branches lie within 1 meV of each other. Near the zone-boundary point k = (1, 0, 0) they have no splitting that is linear in k, or one with a coefficient under 0.05 eV Å. The fit gives about 0.044, which is too small to be resolved here."]}, "run_times": {"this_property": ["r²SCAN single point, 2 runs (7 atoms): 12 s (60 k-points) and 24 s (200 k-points) on 4 vCPUs (Intel Xeon).", "r²SCAN single point with band energies, 2 runs (7 atoms, 60 k-points): 15 s (bands at 19 k-points) and 35 s (bands at 106 k-points) on 4 vCPUs (Intel Xeon).", "r²SCAN+SOC single point with band energies (7 atoms, 60 k-points, with a search for the band edges over many further k-points): 44 s on 16 vCPUs (Intel Xeon).", "Together these used 17 vCPU-minutes."]}}